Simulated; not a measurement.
{"material": "GaN with Li on 12.5% of the cation sites and Nb on 12.5% of the cation sites, stress-free", "series": ["GaN with n Li on cation sites and n Nb on cation sites, in a cell of 48 formula units, stress-free: the number n changes", "GaN with 6 Li on cation sites and 6 X on cation sites, in a cell of 48 formula units, stress-free: the element X changes"], "method": "Plane-wave PAW DFT in our DFT code, with static nuclei, in a neutral periodic cell of 48 formula units, Ga36Li6Nb6N48. Structures were searched with the learned potential PET-MAD, which also proposed the steps, and relaxed on r²SCAN+rVV10's forces at the k-point (¼, ¼, ¼). Values in r²SCAN, PBEsol and LDA are each relaxed again in that functional, on its own lattice, and HSE06's are single points on the r²SCAN+rVV10 structures. Energies, gaps and charges are taken on four k-points that include Γ, after a search for lower electronic states, which also tries spin in the main method, and in the others if the gap is narrow. A gap is between the last filled and the first empty level there, a defect's included. The smooth cutoff is centred at 570 eV, or 510 eV in HSE06. The cell's size and c/a are free, and it keeps its hexagonal or cubic shape. The cations are in one fixed quasi-random arrangement. Coordinations are Hoppe's effective ones, with their weighted bond lengths. The layered structure is the wurtzite's own cell, relaxed with each column's mean buckling held at zero, so it needn't be a minimum. Rock salt and zinc blende have a quasi-random arrangement of their own. Two cells' levels are lined up by the mean electrostatic potential at their N atoms. There is no vibrational, surface or interface energy.", "known_errors": ["The checks against measurements give mean differences, for r²SCAN+rVV10 unless another method is named. Our marks were set beforehand. A value's is in brackets, and changes between compositions or stresses have to be within 50% of their size, with 80% going the right way.", "The lattice constant a, against AlScN and GaScN films: 0.8% off on 13 values (mark 1%); the changes are 31% off; 9 of 9 go the right way. This met our marks.", "The ratio c/a, against AlScN, AlBN, GaScN and ZnMgO films: 0.9% off on 20 values (mark 1.5%); the changes are 33% off; 12 of 12 go the right way. This met our marks.", "The HSE06 gap, against AlScN, AlBN, AlYN and ZnMgO films: 12% off on 13 values (mark 10%); the changes are 39% off; 7 of 8 go the right way. This missed our marks.", "The dopant's share past which rock salt is lower than wurtzite, against where it first appears in films: 33% off on 4 values (mark 25%). This missed our marks. It's 49% against 35 to 40% in AlScN, 37% against 58% in ZnMgO, and 19% against 30% in AlCrN.", "Other dopants weren't checked, nor the effects of vacancies or strain.", "VASP's r²SCAN+rVV10 differs by 1% on 7 energies (of 339 meV per formula unit on average).", "In undoped crystals, on 33 energies (of 350 meV per formula unit on average), the differences from the RPA are 3% for r²SCAN+rVV10, 5% for r²SCAN, 9% for PBEsol, 6% for LDA and 4% for HSE06.", "A doped cell's stress-free phases are searched twice, the second time harder. So a lower form may remain.", "Another quasi-random arrangement of the dopants changed 36 energies between phases by 5% on average, and 27 meV per formula unit at most."], "energy_over_the_wurtzite_phase_meV_per_formula_unit": {"layered hexagonal (held flat)": {"r²SCAN+rVV10": 198.0, "r²SCAN": 205.2, "PBEsol": 183.6, "LDA": 188.5, "HSE06": 200.7, "methods_agree_on_the_sign": "yes"}, "rock salt": {"r²SCAN+rVV10": 389.6, "r²SCAN": 440.3, "PBEsol": 362.6, "LDA": 361.1, "HSE06": 441.6, "methods_agree_on_the_sign": "yes"}, "zinc blende": {"r²SCAN+rVV10": -46.5, "r²SCAN": -47.8, "PBEsol": -45.2, "LDA": -44.4, "HSE06": -45.0, "methods_agree_on_the_sign": "yes"}}, "lowest_of_these": {"r²SCAN+rVV10": "zinc blende", "r²SCAN": "zinc blende", "PBEsol": "zinc blende", "LDA": "zinc blende", "HSE06": "zinc blende"}, "changes": {"from": "GaN, stress-free", "the layered hexagonal (held flat) phase's energy over the wurtzite phase's, in meV per formula unit": {"r²SCAN+rVV10": -292.2, "r²SCAN": -290.2, "PBEsol": -284.5, "LDA": -298.5, "HSE06": -289.0, "methods_agree_on_the_sign": "yes"}, "the rock salt phase's energy over the wurtzite phase's, in meV per formula unit": {"r²SCAN+rVV10": -501.7, "r²SCAN": -506.8, "PBEsol": -497.9, "LDA": -519.5, "HSE06": -513.5, "methods_agree_on_the_sign": "yes"}, "the zinc blende phase's energy over the wurtzite phase's, in meV per formula unit": {"r²SCAN+rVV10": -60.2, "r²SCAN": -61.8, "PBEsol": -56.8, "LDA": -55.2, "HSE06": -63.9, "methods_agree_on_the_sign": "yes"}, "the wurtzite phase's gap, in eV": {"r²SCAN+rVV10": -1.98, "r²SCAN": -1.96, "PBEsol": -1.66, "LDA": -1.95, "HSE06": -2.19, "methods_agree_on_the_sign": "yes"}, "the wurtzite phase's last filled and first empty levels, in eV": {"HSE06": [1.26, -0.94]}}, "phases": {"wurtzite": {"search": "PET-MAD relaxed 59 starts, of which 58 kept this phase, and r²SCAN+rVV10 refined 3.", "r²SCAN+rVV10": {"a_A": 3.246, "c_A": 5.093, "c_over_a": 1.569, "mean_u": 0.3933, "least_and_most_buckling_of_a_column_A": [0.18, 0.67], "volume_per_cation_site_A3": 23.24, "by_element": {"Ga": {"coordination": 3.8, "bond_A": 1.939, "bader_charge_e": 1.65}, "Nb": {"coordination": 3.8, "bond_A": 1.957, "bader_charge_e": 2.37}, "Li": {"coordination": 3.7, "bond_A": 2.021, "bader_charge_e": 0.87}, "N": {"coordination": 3.8, "bond_A": 1.955, "bader_charge_e": -1.65}}}, "r²SCAN": {"a_A": 3.253, "c_A": 5.112}, "PBEsol": {"a_A": 3.25, "c_A": 5.099}, "LDA": {"a_A": 3.22, "c_A": 5.046}, "gap_eV": {"r²SCAN+rVV10": 0.39, "r²SCAN": 0.4, "PBEsol": 0.23, "LDA": 0.18, "HSE06": 1.07}}, "layered hexagonal (held flat)": {"r²SCAN+rVV10": {"a_A": 3.347, "c_A": 4.656, "c_over_a": 1.391, "mean_u": 0.5, "least_and_most_buckling_of_a_column_A": [0.0, 0.0], "volume_per_cation_site_A3": 22.59, "by_element": {"Ga": {"coordination": 3.7, "bond_A": 1.951, "bader_charge_e": 1.68}, "Nb": {"coordination": 4.0, "bond_A": 1.974, "bader_charge_e": 2.39}, "Li": {"coordination": 3.8, "bond_A": 2.055, "bader_charge_e": 0.88}, "N": {"coordination": 3.8, "bond_A": 1.966, "bader_charge_e": -1.67}}}, "r²SCAN": {"a_A": 3.351, "c_A": 4.685}, "PBEsol": {"a_A": 3.354, "c_A": 4.655}, "LDA": {"a_A": 3.324, "c_A": 4.611}, "gap_eV": {"r²SCAN+rVV10": 0.39, "r²SCAN": 0.4, "PBEsol": 0.28, "LDA": 0.22, "HSE06": 1.02}, "last_filled_and_first_empty_levels'_shifts_from_the_wurtzite_phase_eV": {"HSE06": [0.25, 0.2]}}, "rock salt": {"search": "PET-MAD relaxed 51 starts, of which 51 kept this phase, and r²SCAN+rVV10 refined 2.", "r²SCAN+rVV10": {"a_A": 4.255, "volume_per_cation_site_A3": 19.26, "by_element": {"Ga": {"coordination": 5.7, "bond_A": 2.097, "bader_charge_e": 1.74}, "Nb": {"coordination": 5.2, "bond_A": 2.066, "bader_charge_e": 2.46}, "Li": {"coordination": 5.8, "bond_A": 2.211, "bader_charge_e": 0.89}, "N": {"coordination": 5.6, "bond_A": 2.108, "bader_charge_e": -1.72}}}, "r²SCAN": {"a_A": 4.266}, "PBEsol": {"a_A": 4.262}, "LDA": {"a_A": 4.223}, "gap_eV": {"r²SCAN+rVV10": 1.62, "r²SCAN": 1.68, "PBEsol": 1.33, "LDA": 1.29, "HSE06": 2.37}, "last_filled_and_first_empty_levels'_shifts_from_the_wurtzite_phase_eV": {"HSE06": [-0.94, 0.36]}}, "zinc blende": {"search": "PET-MAD relaxed 51 starts, of which 51 kept this phase, and r²SCAN+rVV10 refined 2.", "r²SCAN+rVV10": {"a_A": 4.539, "volume_per_cation_site_A3": 23.38, "by_element": {"Ga": {"coordination": 3.9, "bond_A": 1.942, "bader_charge_e": 1.64}, "Nb": {"coordination": 3.9, "bond_A": 1.94, "bader_charge_e": 2.34}, "Li": {"coordination": 3.7, "bond_A": 2.035, "bader_charge_e": 0.88}, "N": {"coordination": 3.9, "bond_A": 1.955, "bader_charge_e": -1.63}}}, "r²SCAN": {"a_A": 4.55}, "PBEsol": {"a_A": 4.545}, "LDA": {"a_A": 4.502}, "gap_eV": {"r²SCAN+rVV10": 1.02, "r²SCAN": 1.04, "PBEsol": 0.81, "LDA": 0.75, "HSE06": 1.76}, "last_filled_and_first_empty_levels'_shifts_from_the_wurtzite_phase_eV": {"HSE06": [-0.39, 0.3]}}}, "r²SCAN+rVV10_structure_of_the_wurtzite_phase": {"cell_A": [[9.739, 0.0, 0.0], [0.0, 11.246, 0.0], [0.0, 0.0, 10.186]], "fractional_positions": {"Ga": "0.9959 0.9998 0.0046; 0.1667 0.2460 0.0006; 0.0075 0.1609 0.2564; 0.1631 0.4063 0.2543; 0.0012 0.9970 0.5071; 0.1692 0.2397 0.5120; 0.0026 0.1673 0.7542; 0.1637 0.4098 0.7520; 0.9993 0.4979 0.9990; 0.0030 0.6726 0.2632; 0.1706 0.9255 0.2617; 0.9977 0.5005 0.5105; 0.1657 0.7579 0.5208; 0.9867 0.6603 0.7484; 0.1775 0.9390 0.7462; 0.3384 0.1666 0.2533; 0.4965 0.3994 0.2552; 0.4963 0.2398 0.5311; 0.3307 0.4945 0.9997; 0.5079 0.7599 0.9857; 0.4996 0.9354 0.2529; 0.4950 0.7666 0.5133; 0.4945 0.9191 0.7592; 0.8328 0.2422 0.9988; 0.6549 0.1622 0.2532; 0.6636 0.9973 0.5042; 0.8328 0.2388 0.5072; 0.6762 0.1570 0.7519; 0.8301 0.4119 0.7544; 0.6639 0.4995 0.9875; 0.8319 0.7579 0.9995; 0.8313 0.9299 0.2563; 0.6682 0.4989 0.5146; 0.8375 0.7577 0.5074; 0.6675 0.6689 0.7504; 0.8335 0.9195 0.7597", "Nb": "0.1695 0.7523 0.9301; 0.4963 0.2501 0.9323; 0.3263 0.6711 0.2237; 0.3305 0.4982 0.4961; 0.8337 0.4126 0.2483; 0.6685 0.6700 0.2500", "Li": "0.3420 0.0016 0.0042; 0.3359 0.0018 0.4984; 0.3261 0.1569 0.7441; 0.5027 0.4271 0.7424; 0.3504 0.6588 0.7406; 0.6646 0.9959 0.0032", "N": "0.0013 0.0002 0.1951; 0.1640 0.2487 0.1926; 0.9998 0.1643 0.4444; 0.1568 0.4175 0.4428; 0.9995 0.0023 0.6969; 0.1567 0.2527 0.6950; 0.9998 0.1663 0.9465; 0.1640 0.4183 0.9457; 0.0000 0.5022 0.1968; 0.1598 0.7527 0.1922; 0.0006 0.6651 0.4526; 0.1541 0.9088 0.4470; 0.9966 0.4964 0.6981; 0.1619 0.7467 0.7243; 0.9920 0.6621 0.9471; 0.1598 0.9151 0.9467; 0.3302 0.0033 0.2030; 0.5024 0.2489 0.1792; 0.3368 0.1895 0.4413; 0.5082 0.4182 0.4470; 0.3400 0.9927 0.6875; 0.5104 0.2487 0.7222; 0.3297 0.1743 0.9486; 0.4960 0.4264 0.9472; 0.3296 0.4941 0.2056; 0.5030 0.7547 0.1984; 0.3286 0.6711 0.4322; 0.5115 0.9129 0.4367; 0.3176 0.4954 0.6736; 0.5102 0.7493 0.6934; 0.3378 0.6650 0.9866; 0.5006 0.9131 0.9434; 0.6697 0.0037 0.1994; 0.8357 0.2490 0.1976; 0.6631 0.1691 0.4485; 0.8343 0.4138 0.4383; 0.6714 0.9967 0.6928; 0.8358 0.2493 0.6949; 0.6739 0.1661 0.9434; 0.8330 0.4140 0.9520; 0.6629 0.4984 0.1945; 0.8366 0.7518 0.1982; 0.6743 0.6631 0.4365; 0.8346 0.9177 0.4456; 0.6806 0.5061 0.6963; 0.8342 0.7527 0.6949; 0.6717 0.6650 0.9503; 0.8425 0.9138 0.9452"}}, "run_times": ["one phase's search with PET-MAD, and its r²SCAN+rVV10 relaxations in our DFT code, 6 runs (96 atoms): 112 to 583 s each on 8 vCPUs (AMD EPYC, Intel Xeon).", "one route's r²SCAN+rVV10 relaxations and elastic bands in our DFT code, with starts and steps from PET-MAD (96 atoms): 1,267 s on 8 vCPUs (Intel Xeon).", "r²SCAN+rVV10 single points in our DFT code, with a search for lower electronic states and Bader charges (96 atoms): 1,838 s on 8 vCPUs (AMD EPYC).", "the phases, bands and saddle relaxed again in r²SCAN, in our DFT code, with steps from PET-MAD (96 atoms): 694 s on 8 vCPUs (AMD EPYC).", "r²SCAN single points in our DFT code, with a search for lower electronic states (96 atoms): 2,279 s on 8 vCPUs (Intel Xeon).", "the phases, bands and saddle relaxed again in PBEsol, in our DFT code, with steps from PET-MAD (96 atoms): 790 s on 8 vCPUs (Intel Xeon).", "PBEsol single points in our DFT code, with a search for lower electronic states (96 atoms): 985 s on 8 vCPUs (Intel Xeon).", "the phases, bands and saddle relaxed again in LDA, in our DFT code, with steps from PET-MAD (96 atoms): 585 s on 8 vCPUs (AMD EPYC).", "LDA single points in our DFT code, with a search for lower electronic states (96 atoms): 868 s on 8 vCPUs (Intel Xeon).", "HSE06 single points in our DFT code, with a search for lower electronic states (96 atoms): 147 s on one H100."]}